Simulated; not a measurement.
{"series": "Core levels after adsorption of SiH2(NHtBu)2 on amorphous SiO₂", "what_changes": "how the surface is ended", "about": "These values are gathered from the members' own records, and the series may have further members that aren't given here. A pair of members is compared in the methods that have both. The methods disagree on it if two put it in opposite orders, each by more than any stated margin, and it's otherwise too close to tell if one is within that margin. Signs are counted likewise. A percentage is null where the mean size is within the margin. Agreement between methods doesn't show that they're right.", "quantities": [{"quantity": "Si 2p3/2 binding energy from the clean face's vacuum level, in eV", "methods_and_checks": ["Plane-wave PAW DFT in VASP 6.6.1, as the difference of total energies with and without a core hole, corrected on a surface for the hole's periodic images. Each functional takes the same structure, which r²SCAN+rVV10 in our DFT code relaxed, mostly from a learned potential's proposal. Each element's binding energies are tied to one measured line, so the functionals' agreement on their size shows little, and it's their changes between members that test them. The runs have a frozen core, and on our test molecules r²SCAN's 2p shifts of Al, Si, P and S were on average 6 to 7% larger than all-electron PySCF's, by up to 0.6 eV, and some metals' were off by as large a share or more. A small shift whose initial- and final-state parts nearly cancel can be off by a larger one. A member with unlike atoms of an element gives the sort that its note names. Unless the quantity names an element, that atom can be of another element from one member to the next, as the one that binds comes first. Outside metals each face has its own zero, its vacuum level, so a change of binding energy between faces includes that of their potentials, and spectra wouldn't show it as it stands. Members can differ in their site and coverage, and their own records have the known errors."], "members": [{"member": "amorphous SiO₂ with 4.1 OH per nm²", "note": "2p3/2 of Si in SiH2(NHtBu)2 (which has no bond to the surface), bonded to 2 H and 2 N; its sort is unchecked against measurements", "r²SCAN": 106.42, "HSE06": 106.45, "PBEsol": 106.32}, {"member": "dried amorphous SiO₂, with strained, exposed Si and 1.4 free OH per nm²", "note": "2p3/2 of Si in SiH2(NHtBu)2, bonded to 2 H and 2 N; its sort is unchecked against measurements", "r²SCAN": 107.81, "HSE06": 107.88, "PBEsol": 107.69}], "agreement": {"margin": 0.1, "all methods": {"on_each_member's_sign": {"agree": 2, "disagree": 0}, "on_each_pair's_order": {"agree": 1, "disagree": 0}}, "HSE06 against r²SCAN": {"on_each_member's_sign": {"agree": 2, "disagree": 0}, "on_each_pair's_order": {"agree": 1, "disagree": 0}, "mean_difference": 0.05, "mean_absolute_difference_as_percent_of_the_mean_size": 0.0, "mean_absolute_difference_in_changes_between_members_as_percent_of_their_mean_size": 2.9}, "PBEsol against r²SCAN": {"on_each_member's_sign": {"agree": 2, "disagree": 0}, "on_each_pair's_order": {"agree": 1, "disagree": 0}, "mean_difference": -0.11, "mean_absolute_difference_as_percent_of_the_mean_size": 0.1, "mean_absolute_difference_in_changes_between_members_as_percent_of_their_mean_size": 1.4}}}, {"quantity": "shift from free SiH2(NHtBu)2's Si bonded to 2 H and 2 N, in eV", "methods_and_checks": ["Plane-wave PAW DFT in VASP 6.6.1, as the difference of total energies with and without a core hole, corrected on a surface for the hole's periodic images. Each functional takes the same structure, which r²SCAN+rVV10 in our DFT code relaxed, mostly from a learned potential's proposal. Each element's binding energies are tied to one measured line, so the functionals' agreement on their size shows little, and it's their changes between members that test them. The runs have a frozen core, and on our test molecules r²SCAN's 2p shifts of Al, Si, P and S were on average 6 to 7% larger than all-electron PySCF's, by up to 0.6 eV, and some metals' were off by as large a share or more. A small shift whose initial- and final-state parts nearly cancel can be off by a larger one. A member with unlike atoms of an element gives the sort that its note names. Unless the quantity names an element, that atom can be of another element from one member to the next, as the one that binds comes first. Outside metals each face has its own zero, its vacuum level, so a change of binding energy between faces includes that of their potentials, and spectra wouldn't show it as it stands. Members can differ in their site and coverage, and their own records have the known errors."], "members": [{"member": "amorphous SiO₂ with 4.1 OH per nm²", "note": "2p3/2 of Si in SiH2(NHtBu)2 (which has no bond to the surface), bonded to 2 H and 2 N; counted from free SiH2(NHtBu)2's Si bonded to 2 H and 2 N; its sort is unchecked against measurements", "r²SCAN": 0.15, "HSE06": 0.14, "PBEsol": 0.11}, {"member": "dried amorphous SiO₂, with strained, exposed Si and 1.4 free OH per nm²", "note": "2p3/2 of Si in SiH2(NHtBu)2, bonded to 2 H and 2 N; counted from free SiH2(NHtBu)2's Si bonded to 2 H and 2 N; its sort is unchecked against measurements", "r²SCAN": 1.54, "HSE06": 1.57, "PBEsol": 1.48}], "agreement": {"margin": 0.1, "all methods": {"on_each_member's_sign": {"agree": 2, "disagree": 0}, "on_each_pair's_order": {"agree": 1, "disagree": 0}}, "HSE06 against r²SCAN": {"on_each_member's_sign": {"agree": 2, "disagree": 0}, "on_each_pair's_order": {"agree": 1, "disagree": 0}, "mean_difference": 0.01, "mean_absolute_difference_as_percent_of_the_mean_size": 2.4, "mean_absolute_difference_in_changes_between_members_as_percent_of_their_mean_size": 2.9}, "PBEsol against r²SCAN": {"on_each_member's_sign": {"agree": 2, "disagree": 0}, "on_each_pair's_order": {"agree": 1, "disagree": 0}, "mean_difference": -0.05, "mean_absolute_difference_as_percent_of_the_mean_size": 5.9, "mean_absolute_difference_in_changes_between_members_as_percent_of_their_mean_size": 1.4}}}, {"quantity": "N 1s binding energy from the clean face's vacuum level, in eV", "methods_and_checks": ["Plane-wave PAW DFT in VASP 6.6.1, as the difference of total energies with and without a core hole, corrected on a surface for the hole's periodic images. Each functional takes the same structure, which r²SCAN+rVV10 in our DFT code relaxed, mostly from a learned potential's proposal. Each element's binding energies are tied to one measured line, so the functionals' agreement on their size shows little, and it's their changes between members that test them. The runs have a frozen core, and on our test molecules r²SCAN's 2p shifts of Al, Si, P and S were on average 6 to 7% larger than all-electron PySCF's, by up to 0.6 eV, and some metals' were off by as large a share or more. A small shift whose initial- and final-state parts nearly cancel can be off by a larger one. A member with unlike atoms of an element gives the sort that its note names. Unless the quantity names an element, that atom can be of another element from one member to the next, as the one that binds comes first. Outside metals each face has its own zero, its vacuum level, so a change of binding energy between faces includes that of their potentials, and spectra wouldn't show it as it stands. Members can differ in their site and coverage, and their own records have the known errors."], "members": [{"member": "amorphous SiO₂ with 4.1 OH per nm²", "note": "1s of N in SiH2(NHtBu)2 (which has no bond to the surface), bonded to H, C and Si; the mean of 1 at 403.41 and 1 at 403.95 in r²SCAN; its sort is unchecked against measurements", "r²SCAN": 403.68, "HSE06": 403.71, "PBEsol": 403.75}, {"member": "dried amorphous SiO₂, with strained, exposed Si and 1.4 free OH per nm²", "note": "1s of N in SiH2(NHtBu)2, bonded to H, C and Si, and to Si of the surface; its sort is unchecked against measurements", "r²SCAN": 405.97, "HSE06": 406.06, "PBEsol": 405.98}], "agreement": {"margin": 0.1, "all methods": {"on_each_member's_sign": {"agree": 2, "disagree": 0}, "on_each_pair's_order": {"agree": 1, "disagree": 0}}, "HSE06 against r²SCAN": {"on_each_member's_sign": {"agree": 2, "disagree": 0}, "on_each_pair's_order": {"agree": 1, "disagree": 0}, "mean_difference": 0.06, "mean_absolute_difference_as_percent_of_the_mean_size": 0.0, "mean_absolute_difference_in_changes_between_members_as_percent_of_their_mean_size": 2.6}, "PBEsol against r²SCAN": {"on_each_member's_sign": {"agree": 2, "disagree": 0}, "on_each_pair's_order": {"agree": 1, "disagree": 0}, "mean_difference": 0.04, "mean_absolute_difference_as_percent_of_the_mean_size": 0.0, "mean_absolute_difference_in_changes_between_members_as_percent_of_their_mean_size": 2.6}}}, {"quantity": "shift from free SiH2(NHtBu)2's N bonded to H, C and Si, in eV", "methods_and_checks": ["Plane-wave PAW DFT in VASP 6.6.1, as the difference of total energies with and without a core hole, corrected on a surface for the hole's periodic images. Each functional takes the same structure, which r²SCAN+rVV10 in our DFT code relaxed, mostly from a learned potential's proposal. Each element's binding energies are tied to one measured line, so the functionals' agreement on their size shows little, and it's their changes between members that test them. The runs have a frozen core, and on our test molecules r²SCAN's 2p shifts of Al, Si, P and S were on average 6 to 7% larger than all-electron PySCF's, by up to 0.6 eV, and some metals' were off by as large a share or more. A small shift whose initial- and final-state parts nearly cancel can be off by a larger one. A member with unlike atoms of an element gives the sort that its note names. Unless the quantity names an element, that atom can be of another element from one member to the next, as the one that binds comes first. Outside metals each face has its own zero, its vacuum level, so a change of binding energy between faces includes that of their potentials, and spectra wouldn't show it as it stands. Members can differ in their site and coverage, and their own records have the known errors."], "members": [{"member": "amorphous SiO₂ with 4.1 OH per nm²", "note": "1s of N in SiH2(NHtBu)2 (which has no bond to the surface), bonded to H, C and Si; the mean of 1 at -0.14 and 1 at 0.38 in r²SCAN; counted from free SiH2(NHtBu)2's N bonded to H, C and Si; its sort is unchecked against measurements", "r²SCAN": 0.12, "HSE06": 0.15, "PBEsol": 0.08}, {"member": "dried amorphous SiO₂, with strained, exposed Si and 1.4 free OH per nm²", "note": "1s of N in SiH2(NHtBu)2, bonded to H, C and Si, and to Si of the surface; counted from free SiH2(NHtBu)2's N bonded to H, C and Si; its sort is unchecked against measurements", "r²SCAN": 2.4, "HSE06": 2.49, "PBEsol": 2.3}], "agreement": {"margin": 0.1, "all methods": {"on_each_member's_sign": {"agree": 1, "disagree": 0, "too_close_to_tell": 1}, "on_each_pair's_order": {"agree": 1, "disagree": 0}}, "HSE06 against r²SCAN": {"on_each_member's_sign": {"agree": 2, "disagree": 0}, "on_each_pair's_order": {"agree": 1, "disagree": 0}, "mean_difference": 0.06, "mean_absolute_difference_as_percent_of_the_mean_size": 4.8, "mean_absolute_difference_in_changes_between_members_as_percent_of_their_mean_size": 2.6}, "PBEsol against r²SCAN": {"on_each_member's_sign": {"agree": 1, "disagree": 0, "too_close_to_tell": 1}, "on_each_pair's_order": {"agree": 1, "disagree": 0}, "mean_difference": -0.07, "mean_absolute_difference_as_percent_of_the_mean_size": 5.6, "mean_absolute_difference_in_changes_between_members_as_percent_of_their_mean_size": 2.6}}}, {"quantity": "C 1s binding energy from the clean face's vacuum level, in eV", "methods_and_checks": ["Plane-wave PAW DFT in VASP 6.6.1, as the difference of total energies with and without a core hole, corrected on a surface for the hole's periodic images. Each functional takes the same structure, which r²SCAN+rVV10 in our DFT code relaxed, mostly from a learned potential's proposal. Each element's binding energies are tied to one measured line, so the functionals' agreement on their size shows little, and it's their changes between members that test them. The runs have a frozen core, and on our test molecules r²SCAN's 2p shifts of Al, Si, P and S were on average 6 to 7% larger than all-electron PySCF's, by up to 0.6 eV, and some metals' were off by as large a share or more. A small shift whose initial- and final-state parts nearly cancel can be off by a larger one. A member with unlike atoms of an element gives the sort that its note names. Unless the quantity names an element, that atom can be of another element from one member to the next, as the one that binds comes first. Outside metals each face has its own zero, its vacuum level, so a change of binding energy between faces includes that of their potentials, and spectra wouldn't show it as it stands. Members can differ in their site and coverage, and their own records have the known errors."], "members": [{"member": "amorphous SiO₂ with 4.1 OH per nm²", "note": "1s of C in SiH2(NHtBu)2 (which has no bond to the surface), bonded to N and 3 C; its sort is unchecked against measurements", "r²SCAN": 291.05, "HSE06": 291.1, "PBEsol": 291.1}, {"member": "dried amorphous SiO₂, with strained, exposed Si and 1.4 free OH per nm²", "note": "1s of C in SiH2(NHtBu)2, bonded to N and 3 C; its sort is unchecked against measurements", "r²SCAN": 292.43, "HSE06": 292.51, "PBEsol": 292.47}], "agreement": {"margin": 0.1, "all methods": {"on_each_member's_sign": {"agree": 2, "disagree": 0}, "on_each_pair's_order": {"agree": 1, "disagree": 0}}, "HSE06 against r²SCAN": {"on_each_member's_sign": {"agree": 2, "disagree": 0}, "on_each_pair's_order": {"agree": 1, "disagree": 0}, "mean_difference": 0.065, "mean_absolute_difference_as_percent_of_the_mean_size": 0.0, "mean_absolute_difference_in_changes_between_members_as_percent_of_their_mean_size": 2.2}, "PBEsol against r²SCAN": {"on_each_member's_sign": {"agree": 2, "disagree": 0}, "on_each_pair's_order": {"agree": 1, "disagree": 0}, "mean_difference": 0.045, "mean_absolute_difference_as_percent_of_the_mean_size": 0.0, "mean_absolute_difference_in_changes_between_members_as_percent_of_their_mean_size": 0.7}}}, {"quantity": "shift from free SiH2(NHtBu)2's C bonded to N and 3 C, in eV", "methods_and_checks": ["Plane-wave PAW DFT in VASP 6.6.1, as the difference of total energies with and without a core hole, corrected on a surface for the hole's periodic images. Each functional takes the same structure, which r²SCAN+rVV10 in our DFT code relaxed, mostly from a learned potential's proposal. Each element's binding energies are tied to one measured line, so the functionals' agreement on their size shows little, and it's their changes between members that test them. The runs have a frozen core, and on our test molecules r²SCAN's 2p shifts of Al, Si, P and S were on average 6 to 7% larger than all-electron PySCF's, by up to 0.6 eV, and some metals' were off by as large a share or more. A small shift whose initial- and final-state parts nearly cancel can be off by a larger one. A member with unlike atoms of an element gives the sort that its note names. Unless the quantity names an element, that atom can be of another element from one member to the next, as the one that binds comes first. Outside metals each face has its own zero, its vacuum level, so a change of binding energy between faces includes that of their potentials, and spectra wouldn't show it as it stands. Members can differ in their site and coverage, and their own records have the known errors."], "members": [{"member": "amorphous SiO₂ with 4.1 OH per nm²", "note": "1s of C in SiH2(NHtBu)2 (which has no bond to the surface), bonded to N and 3 C; counted from free SiH2(NHtBu)2's C bonded to N and 3 C; its sort is unchecked against measurements", "r²SCAN": -0.35, "HSE06": -0.36, "PBEsol": -0.41}, {"member": "dried amorphous SiO₂, with strained, exposed Si and 1.4 free OH per nm²", "note": "1s of C in SiH2(NHtBu)2, bonded to N and 3 C; counted from free SiH2(NHtBu)2's C bonded to N and 3 C; its sort is unchecked against measurements", "r²SCAN": 1.02, "HSE06": 1.04, "PBEsol": 0.96}], "agreement": {"margin": 0.1, "all methods": {"on_each_member's_sign": {"agree": 2, "disagree": 0}, "on_each_pair's_order": {"agree": 1, "disagree": 0}}, "HSE06 against r²SCAN": {"on_each_member's_sign": {"agree": 2, "disagree": 0}, "on_each_pair's_order": {"agree": 1, "disagree": 0}, "mean_difference": 0.005, "mean_absolute_difference_as_percent_of_the_mean_size": 2.2, "mean_absolute_difference_in_changes_between_members_as_percent_of_their_mean_size": 2.2}, "PBEsol against r²SCAN": {"on_each_member's_sign": {"agree": 2, "disagree": 0}, "on_each_pair's_order": {"agree": 1, "disagree": 0}, "mean_difference": -0.06, "mean_absolute_difference_as_percent_of_the_mean_size": 8.8, "mean_absolute_difference_in_changes_between_members_as_percent_of_their_mean_size": 0.0}}}, {"quantity": "shift from free SiH2(NHtBu)2's C bonded to 3 H and C, in eV", "methods_and_checks": ["Plane-wave PAW DFT in VASP 6.6.1, as the difference of total energies with and without a core hole, corrected on a surface for the hole's periodic images. Each functional takes the same structure, which r²SCAN+rVV10 in our DFT code relaxed, mostly from a learned potential's proposal. Each element's binding energies are tied to one measured line, so the functionals' agreement on their size shows little, and it's their changes between members that test them. The runs have a frozen core, and on our test molecules r²SCAN's 2p shifts of Al, Si, P and S were on average 6 to 7% larger than all-electron PySCF's, by up to 0.6 eV, and some metals' were off by as large a share or more. A small shift whose initial- and final-state parts nearly cancel can be off by a larger one. A member with unlike atoms of an element gives the sort that its note names. Unless the quantity names an element, that atom can be of another element from one member to the next, as the one that binds comes first. Outside metals each face has its own zero, its vacuum level, so a change of binding energy between faces includes that of their potentials, and spectra wouldn't show it as it stands. Members can differ in their site and coverage, and their own records have the known errors."], "members": [{"member": "amorphous SiO₂ with 4.1 OH per nm²", "note": "1s of C in SiH2(NHtBu)2 (which has no bond to the surface), bonded to 3 H and C; counted from free SiH2(NHtBu)2's C bonded to 3 H and C; its sort is unchecked against measurements", "r²SCAN": -0.28, "HSE06": -0.28, "PBEsol": -0.3}, {"member": "dried amorphous SiO₂, with strained, exposed Si and 1.4 free OH per nm²", "note": "1s of C in SiH2(NHtBu)2, bonded to 3 H and C; counted from free SiH2(NHtBu)2's C bonded to 3 H and C; its sort is unchecked against measurements", "r²SCAN": 0.67, "HSE06": 0.68, "PBEsol": 0.59}], "agreement": {"margin": 0.1, "all methods": {"on_each_member's_sign": {"agree": 2, "disagree": 0}, "on_each_pair's_order": {"agree": 1, "disagree": 0}}, "HSE06 against r²SCAN": {"on_each_member's_sign": {"agree": 2, "disagree": 0}, "on_each_pair's_order": {"agree": 1, "disagree": 0}, "mean_difference": 0.005, "mean_absolute_difference_as_percent_of_the_mean_size": 1.1, "mean_absolute_difference_in_changes_between_members_as_percent_of_their_mean_size": 1.1}, "PBEsol against r²SCAN": {"on_each_member's_sign": {"agree": 2, "disagree": 0}, "on_each_pair's_order": {"agree": 1, "disagree": 0}, "mean_difference": -0.05, "mean_absolute_difference_as_percent_of_the_mean_size": 10.5, "mean_absolute_difference_in_changes_between_members_as_percent_of_their_mean_size": 6.3}}}]}